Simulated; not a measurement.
{"formula": "SeS", "space_group": "C2", "property": "surface energy and band edges", "of": {"face": "(1 0 0)", "termination": "Se, with S at 0.10 Å beneath it as cut"}, "method": {"name": "r²SCAN+rVV10 on a slab", "program": "dft"}, "notes": ["The cut breaks no bond between nearest neighbours.", "The slab is bare and stoichiometric. A learned potential (PET-OMat) chose its cut and starting positions, from which r²SCAN+rVV10 relaxed it.", "The remaining notes are on the crystal's structure and ground state.", "The gap in r²SCAN+rVV10 is typically 20 to 30% too narrow, by our tests."], "caution": "Some of these results are doubtful; see the notes after them.", "structure": {"cell": {"a": 8.059, "b": 5.379, "c": 5.013, "beta": 89.93}, "sites": [["Se", "4c", 0.1086, 0, 0.1683], ["S", "4c", 0.0966, 0.3586, 0.3541]], "relaxed_in": "r²SCAN+rVV10", "starting_structure": "a calculated one from the Alexandria database", "slab": {"atoms": 16, "thickness_A": 16.1, "surface_cell": {"a": 5.01, "b": 5.38, "gamma": 90.0}}}, "values": {"surface_energy_J_per_m2": null, "ionisation_energy_eV": null, "electron_affinity_eV": null}, "ground_state": {"method": "r²SCAN+rVV10", "program": "dft", "energy_above_hull_meV_per_atom": 56, "magnetic_order": "none"}, "notes_on_the_results": {"notes": ["More than 3.5 Å below the face, neighbouring atoms move 0.7 Å against each other as the slab relaxes, so it may no longer be a piece of this crystal. So its figures are unreliable, and none is given as a value.", "The remaining notes are on the crystal's structure and ground state.", "The crystal's relaxation moved far from the starting structure.", "Another structure of this formula, one built by analogy with a form of TeSe, in space group P1, lies 13 meV per atom below the crystal."], "on_the_method": {"known_error": "None applies, since it gives no value."}}, "run_times": {"this_property": ["The learned potential PET-OMat, first guess at the structure, which DFT may not use (4 atoms): 12 s on 4 vCPUs (AMD EPYC).", "The learned potential PET-OMat, screening and relaxations of candidate slabs, 4 runs (at most 128 atoms): from 27 s (1 face) to 3.4 min (12 faces) on 16 vCPUs, summing to 6.0 min.", "r²SCAN+rVV10 single point, 7 runs: from 14 s (24 atoms, 20 k-points, cell with vacuum) to 88 s (24 atoms, 132 k-points, cell with vacuum) on 16 vCPUs (AMD EPYC), summing to 4.5 min.", "r²SCAN+rVV10 single point, 5 runs: from 6 s (4 atoms, 108 k-points) to 17 s (16 atoms, 16 k-points, cell with vacuum) on 4 vCPUs (AMD EPYC), summing to 49 s.", "r²SCAN+rVV10 relaxation in a fixed cell (16 atoms, 12 k-points, cell with vacuum, 11 steps): 23 s on 16 vCPUs (AMD EPYC).", "r²SCAN+rVV10 single point with band energies, 2 runs (4 atoms, bands at 1 k-point): 5 s (75 k-points) and 6 s (90 k-points) on 4 vCPUs (AMD EPYC).", "HSE06 single point with band energies (4 atoms, 90 k-points, bands at 5 k-points): 13 s on 16 vCPUs (AMD EPYC).", "Together these used 3.0 vCPU-hours.", "These runs were for 4 cuts of its faces together."]}}